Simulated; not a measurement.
{"formula": "NbMnNi4", "space_group": "C2/m", "property": "electric field gradients and quadrupole couplings", "method": {"name": "r²SCAN", "program": "our DFT code", "known_error": "In our tests on 74 crystals, none a known magnet or with a U, 83 quadrupole couplings lay typically 10% from the measured ones, but small ones can be far off, and in four salts with nearly degenerate d orbitals Fe's Mössbauer splittings were mostly 1.6 to 3 times too large."}, "notes": ["The gradients are for atoms at rest. Vzz is the tensor's principal value of largest size. A coupling is the size of eQVzz/h, for the isotope's tabulated quadrupole moment Q (Stone, IAEA, INDC(NDS)-0833, 2021). A site's number counts its element's sites in the structure's order.", "The gradients are those of the magnetic state, whose order, uneven filling of the orbitals or slight distortion can give a site a gradient or an asymmetry that the structure's symmetry forbids. Where it makes a site's atoms differ, the largest is given. An NQR line leaves out the hyperfine field of that order, which would split it.", "The remaining notes are on the crystal's structure and ground state.", "r²SCAN can give a metal moments that are too large, or that the real one lacks, and can choose the wrong order."], "caution": "Some of these results are doubtful; see the notes after them.", "values": {"sites": {"Nb": {"Vzz_1e21_V_per_m2": 4.21, "asymmetry": 0.84, "Vzz_axis": "towards a neighbouring Mn", "isotope": "93Nb", "quadrupole_coupling_size_MHz": 32.6, "highest_NQR_line_MHz": 5.1}, "Mn": {"Vzz_1e21_V_per_m2": 0.85, "asymmetry": 0.19, "isotope": "55Mn", "quadrupole_coupling_size_MHz": 6.8, "highest_NQR_line_MHz": 2.03}, "Ni1": {"Vzz_1e21_V_per_m2": -2.5, "asymmetry": 0.32, "isotope": "61Ni", "quadrupole_coupling_size_MHz": 9.77, "highest_NQR_line_MHz": 4.97}, "Ni2": {"Vzz_1e21_V_per_m2": -1.58, "asymmetry": 0.16, "isotope": "61Ni", "quadrupole_coupling_size_MHz": 6.21, "highest_NQR_line_MHz": 3.12}}}, "structure": {"cell": {"a": 8.269, "b": 3.397, "c": 5.496, "beta": 109.88}, "sites": [["Nb", "2a", 0, 0, 0], ["Mn", "2c", 0, 0, 0.5], ["Ni", "4i", 0.3328, 0, 0.661], ["Ni", "4i", 0.3332, 0, 0.1707]], "relaxed_in": "r²SCAN", "starting_structure": "a calculated one from the Alexandria database"}, "ground_state": {"method": "r²SCAN", "program": "our DFT code", "energy_above_hull_meV_per_atom": 109, "magnetic_order": "antiferromagnetic"}, "notes_on_the_results": {"notes": ["By Löwdin's projections, Nb's d orbitals hold 4.51 electrons, and dxy + dx²−y² − (dxz + dyz)/2 − dz² is +0.04, with z along the axis of Vzz. These counts move charge from anions to cations, so they compare only between sites with like neighbours, and to about 0.03 electron. A positive imbalance makes Vzz more positive, but uneven p orbitals, which aren't counted, often outweigh it.", "The gradient at Ni1 and Ni2 is less sure than the known error says. In our repeats of gradients over 0.3 × 10²¹ V/m² that passed our other checks, our DFT code's and VASP's sizes differed by over a quarter at 17 of 48 sites of Ni and 12 of 44 of Ir, against 4% of all others.", "At Mn, Ni1 and Ni2, a coarser mesh of k-points may change the gradient by up to a quarter, or by 0.04 × 10²¹ V/m² where it is small.", "Where the asymmetry is near 1, Vzz's sign and axis say little."]}, "run_times": {"this_property": ["Our DFT code, r²SCAN single point with electric field gradients, 2 runs (12 atoms, spin-polarised): 1.7 min (735 k-points) and 1.9 min (1,458 k-points) on 16 vCPUs.", "Our DFT code, r²SCAN single point (12 atoms, 735 k-points, spin-polarised): 60 s on 16 vCPUs (AMD EPYC).", "Together these used 75 vCPU-minutes."]}}